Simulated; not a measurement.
{"formula": "ZnO", "crystal": "ZnO", "space_group": "P6_3mc", "property": "how much a point defect lowers the lattice thermal conductivity", "of": {"defect": "Na between the atoms", "charge": 1, "unpaired_electrons": 0, "masses_amu": {"Na": 23.0}, "1e20_per_cm3_as_percent_of_the_atoms": 0.12}, "series": ["Defects between the atoms in ZnO, at a charge of +1, as scatterers of heat", "Na between the atoms in ZnO, at each charge, as a scatterer of heat", "Na between the atoms in different crystals, at a charge of +1, as a scatterer of heat"], "method": {"programs": "VASP 6.6.1 for the forces, phono3py 4.13 for three-phonon scattering and the Boltzmann equation, FourPhonon 1.3 for four-phonon scattering, and our own scripts for the sum over the three lowest branches, isotope scattering (by Tamura's formula), relaxations, force constants and T-matrix", "steps": ["The defect's spin and starting structure were taken from a separate search of ours in VASP, among several structures. By that search's energies in r²SCAN, set against HSE06's band edges, this is its stable charge for Fermi levels from 0 to 2.51 eV above the valence-band top, in a gap of 2.54 eV.", "It was relaxed in r²SCAN in supercells of 72 and 192 sites, and from r²SCAN's structure in HSE06 and in PBEsol in 72, each at that method's own lattice constants, in a uniform background charge. Since one k-point can distort a defect in the small supercell, r²SCAN relaxed it there with 3 symmetric ones, and the force that one alone then leaves was taken out of the other two methods' relaxations. Its distances and stretching constants are given for the large supercell in r²SCAN, and for the small one in the other two.", "In each of those, force constants were calculated for the guest and its first neighbours, and for any far-moved or spin-bearing atoms and their neighbours, by moves of ±0.02 Å, with symmetry used for equivalent atoms. HSE06 and PBEsol take the change from the small supercell to the large one from r²SCAN. Further out, to about 9 Å, the change in the force constants comes from the defect's strain and the pure crystal's third-order constants.", "Each phonon's rate of scattering is the T-matrix's, which holds to all orders for one defect in an endless crystal (after Mingo and others, 2010). It's averaged over the defect's orientations, multiplied by the concentration, and added to the phonon's other rates. A rate that is given for a frequency is a weighted mean over the phonons within about 12% of it, each scaled to it as the fourth power (or within about 20% and as the square, for the pure crystal's). So near a sharp resonance it can be far from the rate at that very frequency. Mass and bonds interfere, so their separate parts don't add up to the whole. A resonance here is a frequency at which one scattering channel's phase shift rises through an odd multiple of π/2, where that channel scatters as strongly as it can. It may be sharp or very broad, and is counted only if the shift goes on by at least 0.1π before it falls back. The shifts are found with the crystal's spectrum smoothed over about 0.2% of its highest frequency, so a resonance that needs a sharper feature of that spectrum, such as a flat band's edge, isn't counted. In 200 tests on coarser grids of frequencies and wavevectors, 96% gave the same result within 3%. In the others the lowest resonance moved by up to 60%, or was found on only one grid.", "The pure crystal was relaxed in each method, at 0 K and with no thermal expansion. HSE06's was relaxed in r²SCAN with the hybrid's change in the forces and stress added, as found in a supercell of 72 atoms.", "Its harmonic force constants come from moving each atom by ±0.02 Å, in r²SCAN in a supercell of 192 atoms. HSE06's and PBEsol's are those, plus the method's own difference from r²SCAN in 72 atoms. Each supercell has one k-point, away from Γ, and a cutoff of 420 eV. The dipoles' long-range part has VASP's Born charges in PBEsol, and the electronic permittivity in r²SCAN from our DFT code. It's multiplied by 1.09 in HSE06 and 0.88 in PBEsol, as fitted to their distant force constants.", "Its third- and fourth-order constants were fitted to the forces in small, randomly shaken supercells, in r²SCAN and in PBEsol. HSE06 has no fit of its own. It takes r²SCAN's, with the third order multiplied by 0.94, the ratio of the two methods' cubic forces in one shaken supercell.", "The conductivity is the lattice's alone, with three-phonon, four-phonon and natural isotope scattering, and is a mean over directions unless one is named. Relaxation times were summed over a mesh of 10,625 wavevectors, except in the three lowest branches, which our own script summed over 6,000 distinct ones that crowd towards Γ. There the three- and four-phonon rates are interpolated, with the three-phonon ones near Γ calculated on meshes two and four times as fine. For longer waves than were calculated, both are taken to fall as the square of the frequency. What the full solution of the Boltzmann equation adds to the relaxation times' result was taken from a mesh of 2,025 wavevectors, and the tunnelling between branches was added."], "known_error": "This method missed our pass mark against measurements at 300 K. For 11 impurities that give few free carriers, r²SCAN's added thermal resistivity is typically off by a factor of 1.6, either way, where the mark was 1.5. The worst three are off by 2.5 to 3, and the conductivity itself typically by 22%. Of 21 pairs of their samples that differ clearly, 15 are in the right order. A twelfth impurity gave no result. No oxide or interstitial is in that check. It's much worse for dopants that give free carriers. For five in Si, 3C-SiC and GaN, the measured added resistivity is typically four times r²SCAN's, and can be far more, probably because the carriers' own scattering is left out. So these values aren't those of a crystal with that many free carriers. The change in the force constants is cut off beyond the nearest atoms, in every method alike. Against r²SCAN's own forces for a frozen sound wave, on ten dopants, that put the bonds' part of the scattering off by about 10% in the middle of the acoustic band, and by a typical factor of 1.5 (2.7 at worst) at the lowest frequencies tested, either way. Against published calculations of 12 defects, r²SCAN's added resistivity is within 40% for nine. For three shallow dopants it's about two to four times smaller than theirs, which we haven't explained."}, "results": {"r²SCAN": {"mean_conductivity_at_300_K_without_free_carriers_W_per_m_K": {"pure": 45.6, "1e17 per cm³": 45.6, "1e18 per cm³": 45.3, "1e19 per cm³": 43.1, "1e20 per cm³": 31.2, "1e21 per cm³": 12.8}, "defects_per_cm3_that_lower_it_by": {"a tenth": 2e+19, "half": 2.6e+20}, "with_1e20_defects_per_cm3": {"fall_at_300_K_percent": 32, "added_thermal_resistivity_at_300_K_m_K_per_kW": 10, "conductivity_at_300_K_with_part_of_the_scattering_W_per_m_K": {"the change of the bonds alone, as if the guest had no mass": 31.4}, "other_conductivities_W_per_m_K": {"across c, at 300 K": {"pure": 44.1, "with_defects": 30.0}, "along c, at 300 K": {"pure": 48.6, "with_defects": 33.4}, "at 200 K": {"pure": 77.9, "with_defects": 45.6}, "at 400 K": {"pure": 31.5, "with_defects": 23.6}, "at 600 K": {"pure": 18.9, "with_defects": 15.6}, "with boundaries that limit free paths to 20 nm, at 300 K": {"pure": 11.0, "with_defects": 8.63}, "with boundaries that limit free paths to 100 nm, at 300 K": {"pure": 22.2, "with_defects": 15.2}, "with boundaries that limit free paths to 1000 nm, at 300 K": {"pure": 36.3, "with_defects": 24.0}}, "below_which_half_of_the_heat_is_carried_by_relaxation_times_at_300_K": {"frequency_THz": {"pure": 2.4}, "free_path_nm": {"pure": 98}}, "mean_scattering_rates_of_phonons_at_300_K_per_ns": {"1.5 THz": {"by_the_defects": 3.0, "by_their_bonds_alone": 2.7, "in_the_pure_crystal": 14}, "2 THz": {"by_the_defects": 12, "by_their_bonds_alone": 11, "in_the_pure_crystal": 22}, "3 THz": {"by_the_defects": 61, "by_their_bonds_alone": 61, "in_the_pure_crystal": 72}, "4 THz": {"by_the_defects": 84, "by_their_bonds_alone": 83, "in_the_pure_crystal": 120}}}, "lowest_resonance": {"frequency_THz": 2.5}, "the_guest's_neighbours": [{"to": "3 O", "distance_Å": 2.15, "stretching_constant_eV_per_Å2": 4.1}, {"to": "3 O", "distance_Å": 2.33, "stretching_constant_eV_per_Å2": 1.2}, {"to": "3 Zn", "distance_Å": 2.35, "stretching_constant_eV_per_Å2": 4.9}], "principal_stiffnesses_against_moving_that_atom_alone_eV_per_Å2": {"Na": [8.6, 12.3, 12.3]}}, "HSE06": {"mean_conductivity_at_300_K_without_free_carriers_W_per_m_K": {"pure": 51.5, "1e17 per cm³": 51.5, "1e18 per cm³": 51.3, "1e19 per cm³": 49.1, "1e20 per cm³": 36.7, "1e21 per cm³": 16.1}, "defects_per_cm3_that_lower_it_by": {"a tenth": 2.3e+19, "half": 3.2e+20}, "with_1e20_defects_per_cm3": {"fall_at_300_K_percent": 29, "added_thermal_resistivity_at_300_K_m_K_per_kW": 7.9, "conductivity_at_300_K_with_part_of_the_scattering_W_per_m_K": {"the change of the bonds alone, as if the guest had no mass": 37.0}, "other_conductivities_W_per_m_K": {"across c, at 300 K": {"pure": 50.4, "with_defects": 36.0}, "along c, at 300 K": {"pure": 53.7, "with_defects": 38.1}, "at 200 K": {"pure": 88.8, "with_defects": 55.1}, "at 400 K": {"pure": 35.4, "with_defects": 27.3}, "at 600 K": {"pure": 21.1, "with_defects": 17.8}, "with boundaries that limit free paths to 20 nm, at 300 K": {"pure": 11.0, "with_defects": 8.72}, "with boundaries that limit free paths to 100 nm, at 300 K": {"pure": 22.6, "with_defects": 15.9}, "with boundaries that limit free paths to 1000 nm, at 300 K": {"pure": 39.1, "with_defects": 26.7}}, "below_which_half_of_the_heat_is_carried_by_relaxation_times_at_300_K": {"frequency_THz": {"pure": 2.3}, "free_path_nm": {"pure": 140}}, "mean_scattering_rates_of_phonons_at_300_K_per_ns": {"1.5 THz": {"by_the_defects": 2.0, "by_their_bonds_alone": 1.8, "in_the_pure_crystal": 11}, "2 THz": {"by_the_defects": 7.3, "by_their_bonds_alone": 6.7, "in_the_pure_crystal": 18}, "3 THz": {"by_the_defects": 59, "by_their_bonds_alone": 59, "in_the_pure_crystal": 66}, "4 THz": {"by_the_defects": 82, "by_their_bonds_alone": 80, "in_the_pure_crystal": 130}}}, "lowest_resonance": {"frequency_THz": 2.7}, "the_guest's_neighbours": [{"to": "3 O", "distance_Å": 2.15, "stretching_constant_eV_per_Å2": 4.1}, {"to": "3 Zn", "distance_Å": 2.35, "stretching_constant_eV_per_Å2": 5.1}, {"to": "3 O", "distance_Å": 2.37, "stretching_constant_eV_per_Å2": 0.7}], "principal_stiffnesses_against_moving_that_atom_alone_eV_per_Å2": {"Na": [8.2, 11.9, 11.9]}}, "PBEsol": {"mean_conductivity_at_300_K_without_free_carriers_W_per_m_K": {"pure": 44.0, "1e17 per cm³": 43.9, "1e18 per cm³": 43.7, "1e19 per cm³": 41.6, "1e20 per cm³": 30.4, "1e21 per cm³": 12.8}, "defects_per_cm3_that_lower_it_by": {"a tenth": 2.1e+19, "half": 2.8e+20}, "with_1e20_defects_per_cm3": {"fall_at_300_K_percent": 31, "added_thermal_resistivity_at_300_K_m_K_per_kW": 10, "conductivity_at_300_K_with_part_of_the_scattering_W_per_m_K": {"the change of the bonds alone, as if the guest had no mass": 30.7}, "other_conductivities_W_per_m_K": {"across c, at 300 K": {"pure": 42.8, "with_defects": 29.4}, "along c, at 300 K": {"pure": 46.3, "with_defects": 32.4}, "at 200 K": {"pure": 75.2, "with_defects": 44.9}, "at 400 K": {"pure": 30.4, "with_defects": 22.9}, "at 600 K": {"pure": 17.9, "with_defects": 14.9}, "with boundaries that limit free paths to 20 nm, at 300 K": {"pure": 10.4, "with_defects": 8.09}, "with boundaries that limit free paths to 100 nm, at 300 K": {"pure": 20.8, "with_defects": 14.3}, "with boundaries that limit free paths to 1000 nm, at 300 K": {"pure": 34.5, "with_defects": 23.0}}, "below_which_half_of_the_heat_is_carried_by_relaxation_times_at_300_K": {"frequency_THz": {"pure": 2.2}, "free_path_nm": {"pure": 110}}, "mean_scattering_rates_of_phonons_at_300_K_per_ns": {"1.5 THz": {"by_the_defects": 3.0, "by_their_bonds_alone": 2.7, "in_the_pure_crystal": 13}, "2 THz": {"by_the_defects": 14, "by_their_bonds_alone": 13, "in_the_pure_crystal": 22}, "3 THz": {"by_the_defects": 61, "by_their_bonds_alone": 61, "in_the_pure_crystal": 77}, "4 THz": {"by_the_defects": 85, "by_their_bonds_alone": 84, "in_the_pure_crystal": 120}}}, "lowest_resonance": {"frequency_THz": 2.5}, "the_guest's_neighbours": [{"to": "3 O", "distance_Å": 2.14, "stretching_constant_eV_per_Å2": 4.2}, {"to": "3 Zn", "distance_Å": 2.35, "stretching_constant_eV_per_Å2": 5.0}, {"to": "3 O", "distance_Å": 2.36, "stretching_constant_eV_per_Å2": 0.9}], "principal_stiffnesses_against_moving_that_atom_alone_eV_per_Å2": {"Na": [8.2, 11.9, 11.9]}}}, "agreement": "At 300 K, 1e20 of these defects per cm³ lower the mean conductivity by 32% in r²SCAN, 29% in HSE06 and 31% in PBEsol. So the methods roughly agree on the added resistivity, whose largest value is 1.29 times the smallest. The lowest resonance is at 2.5 THz in r²SCAN, 2.7 THz in HSE06 and 2.5 THz in PBEsol.", "structure": {"host": {"cell_in_Å": {"r²SCAN": {"a": 3.241, "c": 5.22}, "HSE06": {"a": 3.255, "c": 5.244}, "PBEsol": {"a": 3.236, "c": 5.225}}, "sites_in_r²SCAN": [["Zn", "2b", 0.3333, 0.6667, -0.0003], ["O", "2b", 0.3333, 0.6667, 0.3793]], "starting_structure": "a measured one from the Crystallography Open Database"}, "the_guest's_place_in_r²SCAN_as_fractions_of_the_cell": [0.0, 0.0, 0.171], "nearby_atoms_in_r²SCAN_in_Å_from_the_guest_with_x_along_a_and_y_in_the_plane_of_a_and_b": [["Na", 0.0, 0.0, 0.0], ["O", 0.0, 1.87, 1.06], ["O", 1.62, -0.94, 1.06], ["O", -1.62, -0.94, 1.06], ["O", -1.57, 0.91, -1.47], ["O", 1.57, 0.91, -1.47], ["O", 0.0, -1.81, -1.47], ["Zn", 0.0, 2.12, -1.02], ["Zn", 1.83, -1.06, -1.02], ["Zn", -1.83, -1.06, -1.02], ["Zn", 1.69, 0.97, 1.79], ["Zn", -1.69, 0.97, 1.79], ["Zn", 0.0, -1.95, 1.79]]}, "notes": {"on all the methods": ["These values are for this defect alone, spread at random, with no clusters or precipitates. The higher concentrations may be far more than the crystal can dissolve.", "A charged defect comes with free carriers or with other defects that balance its charge, and their own scattering is left out, as is any heat that carriers conduct. For a shallow dopant, the free carriers can scatter more than the dopant does.", "The charge's pull on the ions is included only within the supercell. In 16 tests in r²SCAN, carrying it on to 11 Å by Coulomb's law typically raised the added resistivity by about 10% (from −4 to +21%), so it's probably a little low here, unless other charges screen that pull. The rates at the lowest frequencies typically rose by half, and at most nearly threefold, while some others fell. In 56 more tests it moved the lowest resonance by over 10% in about a tenth, and at most by a factor of two.", "Spin–orbit coupling is left out.", "In r²SCAN, the added resistivity at 1e20 per cm³ changes by 3.9% without the finest mesh of wavevectors, by relaxation times.", "The pure crystal's own force constants and scattering rates were calculated once beforehand, in 715 core-hours, which the runs below leave out.", "VASP prints its BRMIX warning once in a charged cell's first, rough run, since that starts from neutral atoms' density. That one is harmless."]}, "run_times": ["r²SCAN relaxation in VASP, 4 runs (73 to 193 atoms): 1,274 to 10,463 s each on 32 vCPUs (AMD EPYC, Intel Xeon).", "r²SCAN relaxation in VASP (73 atoms): 1,470 s on 16 vCPUs (AMD EPYC).", "r²SCAN force constants in VASP, 2 runs (73 atoms): 921 to 2,531 s each on 16 vCPUs (AMD EPYC, Intel Xeon).", "the change in the force constants, and the supercell's stability, 8 runs: 1 to 2 s each on 4 vCPUs (AMD EPYC, Intel Xeon).", "r²SCAN force constants in VASP, 5 runs (193 atoms): 3,821 to 6,151 s each on 32 vCPUs (AMD EPYC, Intel Xeon).", "the T-matrix, and the Boltzmann equation in phono3py, 3 runs: 179 to 254 s each on 16 vCPUs (AMD EPYC, Intel Xeon).", "the scattering's phase shifts, for any resonances, 3 runs: 54 to 76 s each on 16 vCPUs (AMD EPYC, Intel Xeon).", "HSE06 relaxation in VASP (73 atoms): 946 s on 32 vCPUs (AMD EPYC).", "HSE06 force constants in VASP, 5 runs (73 atoms): 1,449 to 2,207 s each on 32 vCPUs (AMD EPYC).", "PBEsol relaxation in VASP (73 atoms): 256 s on 16 vCPUs (Intel Xeon).", "PBEsol force constants in VASP (73 atoms): 2,020 s on 16 vCPUs (Intel Xeon)."]}